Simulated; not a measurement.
{"formula": "Sr5PdAg2", "space_group": "Pbam", "property": "electric field gradients and quadrupole couplings", "method": {"name": "r²SCAN", "program": "our DFT code", "known_error": "In our tests on 74 crystals, 83 quadrupole couplings of various elements lay typically 10% from the measured ones, and within 25% four times in five, though small ones can be far off."}, "notes": ["The gradients are for atoms at rest. Vzz is the tensor's principal value of largest size. A coupling is the size of eQVzz/h, for the isotope's tabulated quadrupole moment Q (Stone, IAEA, INDC(NDS)-0833, 2021). A site's number counts its element's sites in the structure's order.", "The gradient at Pd is what is left of large parts that cancel. In our repeats of gradients over 0.3 × 10²¹ V/m² that passed our other checks, our DFT code's and VASP's sizes differed by over a quarter at 3 of 36 sites of Pd and 12 of 55 of Pt."], "caution": "Some of these results are doubtful; see the notes after them.", "structure": {"cell": {"a": 8.845, "b": 13.667, "c": 4.68}, "sites": [["Sr", "2a", 0, 0, 0], ["Sr", "4g", 0.1629, 0.3044, 0], ["Sr", "4h", 0.1722, 0.5869, 0.5], ["Pd", "2c", 0, 0.5, 0], ["Ag", "4h", 0.043, 0.8276, 0.5]], "relaxed_in": "r²SCAN", "starting_structure": "a calculated one from the Alexandria database"}, "values": {"sites": {"Sr1": {"Vzz_1e21_V_per_m2": 5.62, "asymmetry": 0.04, "isotope": "87Sr", "quadrupole_coupling_size_MHz": 41.4, "highest_NQR_line_MHz": 6.9}, "Sr2": {"Vzz_1e21_V_per_m2": -0.9, "asymmetry": 0.09, "isotope": "87Sr", "quadrupole_coupling_size_MHz": 6.6, "highest_NQR_line_MHz": 1.1}, "Sr3": {"Vzz_1e21_V_per_m2": 3.12, "asymmetry": 0.91, "isotope": "87Sr", "quadrupole_coupling_size_MHz": 23.0, "highest_NQR_line_MHz": 3.57}, "Pd": {"Vzz_1e21_V_per_m2": -6.66, "asymmetry": 0.37, "Vzz_axis": "at 55° to its shortest bond (to Sr)", "isotope": "105Pd", "quadrupole_coupling_size_MHz": 106, "highest_NQR_line_MHz": 31.1}, "Ag": {"Vzz_1e21_V_per_m2": -1.63, "asymmetry": 0.02}}}, "ground_state": {"method": "r²SCAN", "program": "our DFT code", "energy_above_hull_meV_per_atom": 28, "magnetic_order": "none"}, "notes_on_the_results": {"notes": ["By Löwdin's projections, Pd's d orbitals hold 9.45 electrons, and dxy + dx²−y² − (dxz + dyz)/2 − dz² is −0.01, with z along the axis of Vzz. These counts move charge from anions to cations, so they compare only between sites with like neighbours, and to about 0.03 electron. A positive imbalance makes Vzz more positive, but uneven p orbitals, which aren't counted, often outweigh it.", "At Sr1, Sr2, Sr3 and Ag, a coarser mesh of k-points may change the gradient by up to a quarter, or by 0.04 × 10²¹ V/m² where it is small.", "Where the asymmetry is near 1, Vzz's sign and axis say little."]}, "run_times": {"this_property": ["Our DFT code, r²SCAN single point with electric field gradients, 2 runs (16 atoms): 12 s (162 k-points) and 33 s (336 k-points) on 16 vCPUs (AMD EPYC).", "Our DFT code, r²SCAN single point (16 atoms, 162 k-points): 34 s on 16 vCPUs (Intel Xeon).", "Together these used 21 vCPU-minutes."]}}